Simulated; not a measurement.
{"subject": "Diffusion of one P adatom on bare InAs(110)", "series": ["Adatoms on bare InAs(110), in which the adatom changes", "P adatoms on bare faces of compounds and semiconductors, in which the substrate changes"], "substrate": "The cell has In₃₀As₃₀ and one adatom, in 12.90 × 12.16 Å at 90°, and is 24.6 Å high. The slab was cut from the bulk crystal, with 5 atomic layers and a bare, relaxed back. The lowest 2 are held. Its lattice constants are r²SCAN+rVV10's. The clean slab was relaxed in each semilocal method, also from one random shake, which found nothing lower by over 0.02 eV.", "method": {"r²SCAN+rVV10": "Plane-wave PAW in the DFT code, with a cutoff of 450 eV (the middle of a smooth one), 2 × 2 k-points shifted off Γ, Gaussian smearing of 0.01 eV extrapolated to zero, and a dipole correction. Spin is collinear, with a free moment. Each site and saddle is converged to 0.03 eV/Å on DFT's own forces, and each saddle's DFT curvature along its path is negative or nearly zero, unless a doubt says otherwise. Forces had an SCF tolerance of 1e-6 eV an atom, which is looser than the default. Each energy had the default, and the program's search for lower electronic states.", "rev-vdW-DF2": "Converged in the same way in the same cell, with a cutoff of 420 eV. r²SCAN+rVV10's points didn't give its barriers, so it had a search of its own, from those paths.", "PBEsol": "Converged in the same way in the same cell, with a cutoff of 420 eV. r²SCAN+rVV10's points didn't give its barriers, so it had a search of its own, from those paths.", "HSE06+D3(BJ)": "Single points on r²SCAN+rVV10's structures, at 420 eV, with the search for lower electronic states. D3 has its published weights, under which its coefficients can jump along a path, so the barriers are HSE06's without it. Only each route's highest saddle was repeated.", "search": "The learned potential PET-MAD-S v1.6.0, corrected to this case's 194 r²SCAN+rVV10 points, proposed the structures. From 16 unlike places it found 15 sites and traced 22 paths between sites. Exchange with the surface's atoms isn't covered. Every energy here is DFT's, but which sites a saddle joins, and the stability of each point in other directions, rest on that corrected potential. Its last rounds also let routes stop at minima beneath the surface that lie above the lowest site, and those then count among its sites.", "left_out": "The energies have no zero-point or thermal part, and no spin–orbit coupling. The cell is neutral, and the surface has no defects but those named."}, "known_errors": ["Against 87 measured barriers on flat faces, mostly of metals, r²SCAN+rVV10's median error is 26% (0.08 eV), more often too high than too low, which misses our mark of 20%. Between cases that share an adatom or a substrate and differ by over 0.1 eV, it has the right order in 169 of 186 pairs, with a mean error of 47% of the mean difference. The measurements have errors too, and those of different laboratories sometimes differ severalfold. Only 9 of them aren't on metals (Ge(001), Si(001), TiO2(110), graphene), and there the median error is 31% (0.09 eV), or 26% in PBEsol.", "Against 26 measured adsorption energies of metal atoms, nearly all on metals, r²SCAN+rVV10's median error is 26% (0.53 eV; always guessing the measured median gives 15%), and it binds too strongly in 21. That misses our mark of 10%.", "A harder search from other starts, begun on another potential, was made for 19 random cases of this sort (4 slower ones, on the less symmetric faces above all, had not ended, and may do worse). It changed 1 of 18 barriers by over 0.03 eV (+0.12 eV), and 3 more had a value in only one of the searches. Rearranged structures are only met by chance, and it met one over 0.1 eV below the usual search's lowest in 4 of those cases. In one its lowest site was 0.1 eV (3%) lower.", "Thicker or wider slabs of this sort weren't tried with an adatom."], "meanings": "An adsorption energy is from the clean slab and the free atom, and is negative where the atom binds. A barrier for hopping is the highest saddle on the lowest route that was found from the adatom's lowest site to a copy of it, less that site's energy. A structure counts as rearranged, and not as a site, if an atom of the slab has left its place, or if the adatom lies over 2 Å below where it would touch the slab from above (by covalent radii).", "doubts": ["Some of these results are doubtful; see the notes after them."], "energies_eV": {"adsorption energy": {"r²SCAN+rVV10": -2.208, "rev-vdW-DF2": -2.344, "PBEsol": -2.542, "HSE06+D3(BJ)": -2.258}, "adsorption energy in the rearranged structure": {"r²SCAN+rVV10": -2.303}}, "not_found": ["The barrier for hopping in the easiest direction isn't given, as the searches disagree on the route. r²SCAN+rVV10's has its top at 1.08 eV, and at 0.79 in rev-vdW-DF2, whose own search found another at 0.46. Which of them is right wasn't settled.", "Nor is the barrier for hopping in any other direction."], "agreement_between_methods": ["The adsorption energy spans 0.334 eV among these 4 methods, or 14% of their mean size.", "They agree on the sign of each energy that more than one of them gives."], "sites_and_saddles_in_r²SCAN+rVV10": {"lowest site": {"nearest_neighbours_A": "1 As at 2.30, 1 In at 2.51, 1 In at 2.86", "height_over_the_clean_slab's_outermost_atom_A": 0.88, "most_displaced_atom_of_the_slab": "As, by 0.64 Å", "adatom's_Bader_charge_e": -0.46, "adatom's_Hirshfeld_moment_muB": 0.52, "cell's_moment_muB": 1.0, "highest_filled_and_lowest_empty_level_at_the_sampled_k_points_from_the_vacuum_eV": {"r²SCAN+rVV10": [-5.31, -4.41], "HSE06+D3(BJ)": [-5.49, -4.16]}, "atoms_around_the_adatom_A": "P 0.00 0.00 0.00; As 0.56 2.08 -0.82; In -2.11 0.04 -1.35; In 2.43 0.30 -1.48; As -2.07 -1.61 -3.36; As 2.23 -1.57 -3.28"}, "saddle of a hop, whose barrier isn't given": {"energy_over_the_lowest_site_eV": 1.076, "nearest_neighbours_A": "1 As at 2.45, 1 As at 2.64, 1 In at 2.75, 1 In at 3.02, 1 In at 3.07", "height_over_the_clean_slab's_outermost_atom_A": -0.07, "most_displaced_atom_of_the_slab": "In, by 0.60 Å", "adatom's_Bader_charge_e": -0.43, "adatom's_Hirshfeld_moment_muB": 0.29, "cell's_moment_muB": 1.0, "highest_filled_and_lowest_empty_level_at_the_sampled_k_points_from_the_vacuum_eV": {"r²SCAN+rVV10": [-4.47, -4.1], "HSE06+D3(BJ)": [-4.47, -3.91]}, "adatom's_rough_share_of_the_motion_along_the_path": 0.67, "atoms_around_the_adatom_A": "P 0.00 0.00 0.00; As 0.52 -2.39 -0.11; As -1.33 0.30 -2.26; In -1.65 2.19 -0.24; In 0.76 -1.33 -2.61; In 2.34 1.91 -0.57; As 0.52 3.65 0.09; As 2.85 0.24 -2.52; In -1.67 -3.79 -0.66"}, "saddle of the hop in another direction, whose barrier isn't given": {"energy_over_the_lowest_site_eV": 1.191, "nearest_neighbours_A": "1 As at 2.21", "height_over_the_clean_slab's_outermost_atom_A": 1.64, "most_displaced_atom_of_the_slab": "As, by 0.44 Å", "adatom's_Bader_charge_e": -0.29, "adatom's_Hirshfeld_moment_muB": 0.81, "cell's_moment_muB": 1.0, "highest_filled_and_lowest_empty_level_at_the_sampled_k_points_from_the_vacuum_eV": {"r²SCAN+rVV10": [-4.55, -4.05], "HSE06+D3(BJ)": [-4.65, -3.91]}, "adatom's_rough_share_of_the_motion_along_the_path": 0.61, "atoms_around_the_adatom_A": "P 0.00 0.00 0.00; As 0.74 -0.54 -2.02; In -1.61 -1.57 -2.36; As -3.64 -0.21 -1.59; In 3.10 -1.66 -2.43; In 0.66 1.09 -4.12"}, "other site 1": {"energy_over_the_lowest_site_eV": 1.104, "nearest_neighbours_A": "1 As at 2.29, 1 In at 2.56, 1 In at 2.65", "height_over_the_clean_slab's_outermost_atom_A": -0.84, "most_displaced_atom_of_the_slab": "As, by 1.03 Å, with its neighbours 1 P at 2.29, 1 In at 2.58, 1 In at 2.67, 1 In at 2.73 Å", "adatom's_Bader_charge_e": -0.52, "adatom's_Hirshfeld_moment_muB": 0.53, "cell's_moment_muB": 1.0, "highest_filled_and_lowest_empty_level_at_the_sampled_k_points_from_the_vacuum_eV": {"r²SCAN+rVV10": [-5.13, -4.44]}, "atoms_around_the_adatom_A": "P 0.00 0.00 0.00; As -1.33 0.97 -1.59; In 1.80 -1.38 -1.18; In -0.57 2.54 0.51; In -2.80 -1.26 -1.53; As 1.84 -2.84 1.07; As -2.57 -2.48 0.81; In -0.41 -3.84 0.17; As 3.77 0.33 -1.51"}, "rearranged structure": {"energy_over_the_lowest_site_eV": -0.095, "nearest_neighbours_A": "1 As at 2.30, 1 In at 2.54, 1 In at 2.57", "height_over_the_clean_slab's_outermost_atom_A": -0.05, "most_displaced_atom_of_the_slab": "As, by 2.00 Å, with its neighbours 1 P at 2.30, 1 In at 2.58, 1 In at 3.06 Å", "adatom's_Bader_charge_e": -0.65, "adatom's_Hirshfeld_moment_muB": 0.18, "cell's_moment_muB": 1.0, "highest_filled_and_lowest_empty_level_at_the_sampled_k_points_from_the_vacuum_eV": {"r²SCAN+rVV10": [-5.25, -4.24]}, "atoms_around_the_adatom_A": "P 0.00 0.00 0.00; As 0.60 -1.96 1.04; In -1.93 -1.52 -0.63; In 0.55 0.99 -2.31; In 2.75 -1.86 -0.39; As -1.65 2.53 -2.36; As -4.03 -0.21 0.11"}}, "in_the_other_searches": {"rev-vdW-DF2": {"lowest site": {"nearest_neighbours_A": "1 As at 2.32, 1 In at 2.55, 1 In at 2.70", "size_of_the_adatom's_moment_muB": 0.31}, "saddle of the easiest hop": {"nearest_neighbours_A": "1 As at 2.37, 1 In at 2.73", "size_of_the_adatom's_moment_muB": 0.44}}, "PBEsol": {"lowest site": {"nearest_neighbours_A": "1 As at 2.30, 1 In at 2.52, 1 In at 2.69", "size_of_the_adatom's_moment_muB": 0.36}, "saddle of the easiest hop": {"nearest_neighbours_A": "1 As at 2.33, 1 In at 2.69", "size_of_the_adatom's_moment_muB": 0.58}}}, "clean_surface": {"band_edges_on_a_Γ_centred_2x2_mesh_from_the_vacuum_eV": {"r²SCAN+rVV10": [-5.1, -4.14], "HSE06+D3(BJ)": [-5.23, -3.97]}, "the_same_at_the_k_points_of_the_adatom's_runs,_which_can_miss_the_edges": {"r²SCAN+rVV10": [-5.4, -3.71], "HSE06+D3(BJ)": [-5.54, -3.54]}}, "free_atom": {"moment_muB": {"r²SCAN+rVV10": 3.0, "rev-vdW-DF2": 3.0, "PBEsol": 3.0, "HSE06+D3(BJ)": 3.0}}, "notes_on_the_results": {"doubts": ["The search met a structure in which the atom has gone beneath the surface, or displaced or reacted with its atoms, and which is 0.10 eV lower in r²SCAN+rVV10, 0.21 eV lower in rev-vdW-DF2 and 0.07 eV lower in PBEsol. So any barriers are those of a metastable adatom, and the barrier to that structure, which wasn't calculated, may be lower.", "In r²SCAN+rVV10 and PBEsol a path between sites that is lower than the hop leads down into a rearranged structure, on the corrected potential. It wasn't counted as a hop, so the atom may well sink or react before it hops, and no rates are given.", "At the saddle of a hop an atom far from the adatom has moved by 0.4 Å, so its energy probably depends on the cell's size."]}, "run_times": ["r²SCAN+rVV10 relaxation of a clean slab (60 atoms): 108 s on 16 vCPUs (AMD EPYC).", "search for sites and paths on the learned potential PET-MAD-S v1.6.0 (61 atoms): 776 s on 8 vCPUs (AMD EPYC).", "r²SCAN+rVV10 single points that steer the search in the DFT code, 44 runs (61 atoms): 13 to 33 s each on one H100.", "search for sites and paths on the learned potential PET-MAD-S v1.6.0, corrected to the DFT points so far, 18 runs (61 atoms): 415 to 3,484 s each on 16 vCPUs (AMD EPYC, Intel Xeon).", "search for sites and paths on the learned potential PET-MAD-S v1.6.0, corrected to the DFT points so far, 8 runs (61 atoms): 188 to 2,462 s each on 8 vCPUs (AMD EPYC, Intel Xeon).", "r²SCAN+rVV10 points that settle a minimum, and its search for lower states, in the DFT code, 7 runs (61 atoms): 38 to 92 s each on one H100.", "r²SCAN+rVV10 points that settle a saddle, and its search for lower states, in the DFT code, 9 runs (61 atoms): 35 to 138 s each on one H100.", "r²SCAN+rVV10 single point of a clean slab, with the search for lower states, in the DFT code (60 atoms): 151 s on 16 vCPUs (AMD EPYC).", "r²SCAN+rVV10 states of a free atom in the DFT code (1 atoms): 36 s on 8 vCPUs (AMD EPYC).", "r²SCAN+rVV10 single point of a clean slab, for its band edges, in the DFT code (60 atoms): 16 s on one H200.", "r²SCAN+rVV10 single points for the adatom's vibrations in the DFT code, 3 runs (61 atoms): 26 to 38 s each on one H100.", "rev-vdW-DF2 relaxation of a clean slab, 2 runs (60 atoms): 60 to 90 s each on 16 vCPUs (AMD EPYC).", "rev-vdW-DF2 single point of a clean slab, with the search for lower states, in the DFT code (60 atoms): 99 s on 16 vCPUs (AMD EPYC).", "rev-vdW-DF2 states of a free atom in the DFT code (1 atoms): 26 s on 8 vCPUs (AMD EPYC).", "rev-vdW-DF2 points that settle a minimum, and its search for lower states, in the DFT code, 4 runs (61 atoms): 38 to 68 s each on one H100.", "rev-vdW-DF2 points that settle a saddle, and its search for lower states, in the DFT code, 5 runs (61 atoms): 45 to 71 s each on one H100.", "rev-vdW-DF2 single points that steer the search in the DFT code, 18 runs (61 atoms): 12 to 30 s each on one H100.", "PBEsol relaxation of a clean slab, 2 runs (60 atoms): 11 to 75 s each on 16 vCPUs (AMD EPYC).", "PBEsol single point of a clean slab, with the search for lower states, in the DFT code (60 atoms): 97 s on 16 vCPUs (AMD EPYC).", "PBEsol states of a free atom in the DFT code (1 atoms): 12 s on 8 vCPUs (AMD EPYC).", "PBEsol points that settle a minimum, and its search for lower states, in the DFT code, 5 runs (61 atoms): 32 to 50 s each on one H100.", "PBEsol points that settle a saddle, and its search for lower states, in the DFT code, 14 runs (61 atoms): 30 to 90 s each on one H100.", "PBEsol single points that steer the search in the DFT code, 36 runs (61 atoms): 12 to 40 s each on one H100.", "HSE06+D3(BJ) single point of a clean slab, with the search for lower states, in the DFT code (60 atoms): 39 s on one H200.", "HSE06+D3(BJ) states of a free atom in the DFT code (1 atoms): 20 s on 8 vCPUs (AMD EPYC).", "HSE06+D3(BJ) single point of a clean slab, for its band edges, in the DFT code (60 atoms): 11 s on one H200.", "HSE06+D3(BJ) single points, with the search for lower states, in the DFT code (61 atoms): 104 s on one H100."]}